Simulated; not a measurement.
{"formula": "Cu2ZrSeS2", "space_group": "C2/m", "property": "relaxed structure and formation energy", "method": {"name": "r²SCAN", "program": "dft", "known_error": "On compounds other than oxides and halides in our tests, it missed measured formation enthalpies by 0.06 eV per atom and volumes by 1.6% on average. Its competing phases and elements may have used any of our builds. Put on one zero, their energies agreed within 0.13 meV per atom in nine of ten, but about one magnetic run in fifty ended in another state."}, "notes": ["A learned potential took the relaxation's first steps, and DFT finished it. No distortion of lower symmetry was looked for, except any that an order of spins or orbitals brings, so the crystal may be unstable against one.", "The hull is built from a list of measured and predicted phases of these elements, in the same method. Most of those were relaxed by a learned potential and then loosely by DFT, which in a few left the potential's cell as it was.", "In our tests the cohesive energies of 22 transition metals missed by 0.4 eV per atom on average, and a compound carries its elements' errors in proportion.", "A label such as Cu1 counts that element's sites, in the structure's order.", "r²SCAN puts Cu's and Ag's filled d levels too high, so such a compound's gap is typically 0.6 to 1.1 eV too narrow, and can close."], "caution": "Some of these results are doubtful; see the notes after them.", "structure": {"cell": {"a": 18.553, "b": 3.791, "c": 6.609, "beta": 94.97}, "sites": [["Cu", "4i", 0.0413, 0, 0.168], ["Cu", "4i", 0.2921, 0, 0.5464], ["Zr", "4i", 0.3501, 0, 0.9563], ["Se", "4i", 0.4194, 0, 0.6313], ["S", "4i", 0.0862, 0, 0.8512], ["S", "4i", 0.2432, 0, 0.2207]], "relaxed_in": "r²SCAN", "before_relaxation": {"source": "a calculated one from the Open Quantum Materials Database", "space_group": "C2/m", "cell": {"a": 18.607, "b": 3.799, "c": 6.612, "beta": 94.8}, "sites": [["Cu", "4i", 0.0419, 0, 0.1665], ["Cu", "4i", 0.2918, 0, 0.5491], ["Zr", "4i", 0.3504, 0, 0.9582], ["Se", "4i", 0.4198, 0, 0.6286], ["S", "4i", 0.086, 0, 0.846], ["S", "4i", 0.2433, 0, 0.2191]]}}, "values": {"formation_energy_eV_per_atom": -0.98, "energy_above_hull_meV_per_atom": 6, "cohesive_energy_eV_per_atom": 4.63, "band_gap_eV": 0.43, "gap_is_direct": false, "least_direct_gap_eV": 0.53, "density_g_per_cm3": 5.18, "volume_Å3_per_atom": 19.3, "magnetic_order": "none", "dimensions_of_bonding": 3, "is_polar": false, "nearest_neighbours_Å": {"Cu–S": 2.26, "Cu–Se": 2.38, "Zr–S": 2.52}, "neighbours": {"Cu1": "2 S at 2.32 and 2.36 Å, 2 Se at 2.39 Å, 1 Cu at 2.59 Å and 2 Zr at 2.94 Å [CuS₂Se₂ tetrahedron, angles 105 to 113°]", "Cu2": "3 S (1 at 2.26 and 2 at 2.56 Å), 1 Se at 2.38 Å, 2 Cu at 2.50 Å and 1 Zr at 2.83 Å [CuS₃Se tetrahedron, uneven bonds, angles 95 to 122°]", "Zr": "5 S (2 at 2.52, 1 at 2.75 and 2 at 2.76 Å), 1 Se at 2.60 Å, 3 Cu (1 at 2.83 and 2 at 2.94 Å) and 2 Zr at 3.79 Å [ZrS₅Se octahedron, angles 79 to 100°]", "Se": "3 Cu (1 at 2.38 and 2 at 2.39 Å) and 1 Zr at 2.60 Å", "S1": "2 Cu at 2.32 and 2.36 Å and 2 Zr at 2.52 Å", "S2": "3 Cu (1 at 2.26 and 2 at 2.56 Å) and 3 Zr (1 at 2.75 and 2 at 2.76 Å)"}, "lowest_mixture_of_other_formulas": [{"formula": "Cu2ZrS3", "space_group": "C2/m", "share_of_atoms": 0.5, "formation_energy_eV_per_atom": -1.032, "structure_is_by_analogy": true}, {"formula": "Cu2ZrSe2S", "space_group": "C2/m", "share_of_atoms": 0.5, "formation_energy_eV_per_atom": -0.941, "structure_is_from": "OQMD"}], "energy_above_that_mixture_meV_per_atom": 6}, "notes_on_the_results": {"notes": ["With a gap as narrow as this crystal's, r²SCAN can put the wrong valley lowest, as it does in Ge.", "Through its 2 Se and 2 S, Cu1 shares edges with 1 Cu and 2 Zr, and corners with 4 Cu (Cu–Se–Cu 105 to 112°) and 2 Zr. Through its 1 Se and 3 S, Cu2 shares a face with 1 Zr, edges with 2 Cu, and corners with 4 Cu (Cu–S/Se–Cu 95 to 112°) and 7 Zr. Through its 1 Se and 5 S, Zr shares a face with 1 Cu, edges with 2 Cu and 4 Zr, and corners with 9 Cu.", "The formation energy is relative to fcc Cu, ω-Zr (lower in r²SCAN than its usual form), trigonal Se and orthorhombic S₈.", "Another structure of this formula, one from OQMD in space group C2/m too, lies 4 meV per atom below the crystal, which counts as a tie, and its volume is about 5% larger.", "No moments survive from a start with parallel spins.", "The band gap is indirect, from the zone-boundary point k = (1, 0, 0) to the zone-boundary point k = (0, 0, 0.5). The least direct gap lies at the zone-boundary point k = (0, 0, 0.5). Here k is in the reciprocal axes of the conventional cell."]}, "run_times": {"relaxation_and_ground_state": ["The learned potential PET-MAD, first guess at the structure, which DFT may not use (12 atoms): 15 s on 4 vCPUs (AMD EPYC).", "r²SCAN single point, 2 runs (12 atoms): 15 s (36 k-points, spin-polarised) and 18 s (160 k-points) on 4 vCPUs (AMD EPYC).", "r²SCAN relaxation (12 atoms, 96 k-points, 5 steps): 11 s on 16 vCPUs (AMD EPYC).", "r²SCAN single point with band energies (12 atoms, 135 k-points, bands at 180 k-points): 14 s on 16 vCPUs (AMD EPYC).", "r²SCAN single point with band energies (12 atoms, 135 k-points, bands at 21 k-points): 17 s on 4 vCPUs (AMD EPYC).", "Together these used 11 vCPU-minutes."]}}